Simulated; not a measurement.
{"material": "A free film of monoclinic (P2₁/c) ZrO2 with (110) faces, 8 layers of cations thick, at its crystal's own lattice, with 3 × (O replaced by NH) on each face of the cell", "series": ["A free film of monoclinic (P2₁/c) ZrO2 with (110) faces, 8 layers of cations thick, at its crystal's own lattice, with both faces ended alike. What changes is the ending.", "A free film of a compound in the phase monoclinic (P2₁/c) with (110) faces, 8 layers of cations thick, at its crystal's own lattice, with 3 × (O replaced by NH) on each face of the cell. What changes is the compound.", "A free film of ZrO2 with faces that come from the fluorite cube's {110}, 8 layers of cations thick, at its crystal's own lattice, with 3 × (O replaced by NH) on each face of the cell. What changes is the phase and its face.", "A free film of monoclinic (P2₁/c) ZrO2 with (110) faces, 8 layers of cations thick, at its crystal's own lattice, with n × (O replaced by NH) on each face of the cell. What changes is the number n."], "method": "Plane-wave PAW DFT in VASP 6.6.1, with static nuclei and a 600 eV cutoff, on a neutral periodic film of Zr16O26N6H6 with 14 Å of vacuum and a dipole correction. It was cut from the crystal's r²SCAN+rVV10 structure (indexed on a cell of 5.130, 5.234 and 5.291 Å at 90.0°, 99.1° and 90.0°), with a face of 5.291 × 7.328 Å at 96.4°. Energies are on a 2×1 k-mesh that is shifted off Γ. Levels are on a 2×2 one with Γ, which can miss a band's edge, and so are HSE06's energies, as differences from r²SCAN+rVV10's. One-shot HSE06 is HSE06's energy and levels on r²SCAN+rVV10's orbitals, without self-consistency. There is no vibrational energy, substrate or electrode. The learned potential PET-MAD, with an electrostatic term of ours, relaxed 680 arrangements of a face on 1 cut of the crystal, with the inside held, and then 40 whole films. It also relaxed 1 start made from the forms that like films take at another thickness or strain, in a smaller cell or in a like compound. With steps from PET-MAD, r²SCAN+rVV10 relaxed 6 structures, and this is the lowest that keeps the phase. The others ended +0.19, +0.22, +0.37, +0.41 and +0.44 eV from it. No larger cell was searched, and no other phase unless this film or a like one fell into it. Every atom was free, with no symmetry. The other functionals' values are single points on that structure and on its crystal's. By our own marks, a film keeps its phase if at most a twentieth of its middle layers' bonds break, as few are new, and as vectors they lie within 0.42 Å of the crystal's on average. A bond that moves by over 1.2 Å counts as broken.", "known_errors": ["We have no measured energy for this sort of ending.", "The crystals' ionisation energies in HSE06, one-shot or self-consistent, against 9 from photoemission on oxides and GaN: 7% off on average (our mark is 10%), and 3 are too large in size; the changes between them are 71% off (mark 50%), and 24 of 27 go the right way. This missed our marks.", "A search with twice the effort, from another seed, found a lower form, by over 0.02 J/m², in 3 of 34 films with an ending or moved ions that keep their phase. The largest gain was 0.09 J/m², or 8% of their mean surface energy.", "The records give the forms so found, but a film with no such start may have missed as much.", "With hydrogen on the faces, the levels depend on which of several nearly tied arrangements is lowest. In 33 of our first 94 watered films with several forms, those within 0.1 eV of each other differed by over 0.5 eV in the vacuum's step, and by up to 1.9 eV, or 30% of an ionisation energy.", "In PBEsol, Quantum ESPRESSO's energies for each area differ from VASP's by 1.1% on average, in 82 of our bare films.", "On average over the 319 of our bare ZrO2 films that had both, one-shot HSE06 differs from self-consistent HSE06 by 0.2% in the energy for each area, +0.05 eV (+0.6%) in the ionisation energy and +0.12 eV (+2.4%) in the gap."], "thickness_at_the_crystal's_density_nm": 1.46, "r²SCAN+rVV10_phase": "Of the 78 bonds that its middle has as cut, it has broken 0, and it has made 0 new. As vectors they lie 0.07 Å from the crystal's. The coordination there is 6.7. So it keeps its phase.", "energies": {"about": "The film's energy over that of its crystal and the gases, for the area of its two faces, so it's their mean. The cell takes up 6 NH3 and gives off 6 H2O, as free molecules at 0 K.", "surface_energy_J_per_m2": {"r²SCAN+rVV10": 3.106, "r²SCAN": 2.933, "PBEsol": 2.663, "LDA": 2.855, "one-shot HSE06": 2.727, "HSE06": 2.727, "spread_as_percent_of_the_main_value": 14}, "the_compound's_usual_phase": "monoclinic (P2₁/c)", "the_film's_energy_over_that_phase's_crystal_and_the_gases_meV_per_cation": {"r²SCAN+rVV10": 933.7, "r²SCAN": 881.8, "PBEsol": 800.6, "LDA": 858.4, "one-shot HSE06": 819.9, "HSE06": 820.0}, "coverage": "7.78 × (O replaced by NH) per nm²", "energy_of_the_change_from_the_bare_film_eV": {"for": "each (O replaced by NH)", "r²SCAN+rVV10": 1.118, "r²SCAN": 1.155, "PBEsol": 1.034, "LDA": 1.036, "one-shot HSE06": 1.086, "HSE06": 1.088, "methods_agree_on_the_sign": "yes"}}, "r²SCAN+rVV10_stress": {"about": "The film's stress beyond its crystal's, as the mean of its two faces. It's positive where a face would shrink, and x is along the cell's first axis.", "surface_stress_N_per_m": {"xx": -2.17, "yy": 0.9, "xy": 0.17}}, "levels_eV": {"the_top's_vacuum_over_the_bottom's": {"r²SCAN+rVV10": 0.0, "r²SCAN": 0.0, "PBEsol": 0.0, "LDA": 0.0, "HSE06": 0.0}, "about_the_edges": "Against the vacuum beside each face. The film's own edges are its last filled and first empty levels, wherever in the film they lie. The crystal's edges are those of the bulk, placed by the mean potential at the middle layers' cations, so they leave out surface states and confinement.", "the_film's_own_edges": {"r²SCAN+rVV10": {"top": {"ionisation_energy": 5.1, "electron_affinity": 1.39}, "bottom": {"ionisation_energy": 5.11, "electron_affinity": 1.39}, "gap": 3.72}, "one-shot HSE06": {"top": {"ionisation_energy": 5.71, "electron_affinity": 1.12}, "bottom": {"ionisation_energy": 5.72, "electron_affinity": 1.13}, "gap": 4.59}, "HSE06": {"top": {"ionisation_energy": 5.63, "electron_affinity": 1.15}, "bottom": {"ionisation_energy": 5.64, "electron_affinity": 1.15}, "gap": 4.48}}, "the_crystal's_edges": {"r²SCAN+rVV10": {"top": {"ionisation_energy": 5.42, "electron_affinity": 1.28}, "bottom": {"ionisation_energy": 5.43, "electron_affinity": 1.28}, "gap": 4.15}, "one-shot HSE06": {"top": {"ionisation_energy": 6.15, "electron_affinity": 0.84}, "bottom": {"ionisation_energy": 6.16, "electron_affinity": 0.84}, "gap": 5.31}, "HSE06": {"top": {"ionisation_energy": 6.02, "electron_affinity": 0.8}, "bottom": {"ionisation_energy": 6.02, "electron_affinity": 0.8}, "gap": 5.22}}, "change_in_the_crystal's_ionisation_energy_from_the_bare_film_as_the_faces'_mean": {"r²SCAN+rVV10": -0.66, "one-shot HSE06": -0.66, "HSE06": -0.72, "methods_agree_on_the_sign": "yes"}}, "r²SCAN+rVV10_structure": {"about": "Coordinations are Hoppe's effective ones, with their weighted bond lengths. An anion's charge is Bader's, with its hydrogens'. A face's anions are those down to 1.2 Å under its outer layer of cations.", "space_group_within_0.05_A": "P-1", "its_cut_leaves_two_like_faces": true, "the_crystal": {"coordination": 6.7, "bond_A": 2.143, "bader_charge_e": 2.67, "anions": ["4 O on 3 cations at 2.10 Å, -1.31 e", "4 O on 4 cations at 2.21 Å, -1.36 e"]}, "layers_of_cations_from_the_top": {"coordination": [5.2, 6.6, 6.8, 6.7, 6.7, 6.8, 6.6, 5.2], "bond_A": [2.1, 2.174, 2.148, 2.142, 2.142, 2.148, 2.174, 2.1], "bader_charge_e": [2.51, 2.59, 2.65, 2.67, 2.67, 2.65, 2.59, 2.51]}, "spacings_between_them_A": [1.369, 2.162, 1.483, 2.151, 1.483, 2.162, 1.369], "their_changes_from_the_crystal's_percent": [-9.9, 2.0, -2.4, 1.5, -2.4, 2.0, -9.9], "each_face's_anions_and_any_foreign_ones_inside": {"top": ["1 NH on 3 cations at 2.23 Å, -1.22 e", "1 NH2 on 2 cations at 2.33 Å, -0.66 e", "3 O on 3 cations at 2.14 Å, -1.34 e"], "bottom": ["1 NH on 3 cations at 2.23 Å, -1.22 e", "1 NH2 on 2 cations at 2.33 Å, -0.66 e", "3 O on 3 cations at 2.14 Å, -1.34 e"], "inside": ["2 N on 4 cations at 2.14 Å, -1.66 e"]}, "cell_A": [[5.291, 0.0, 0.0], [-0.814, 7.283, 0.0], [0.0, 0.0, 28.9]], "fractional_positions": {"H": "0.5133 0.5131 0.7576; 0.6599 0.8499 0.7541; 0.5245 0.0373 0.7505; 0.5219 0.7682 0.2493; 0.3884 0.9565 0.2459; 0.5345 0.2918 0.2424", "N": "0.5293 0.9118 0.7358; 0.3767 0.5009 0.7328; 0.4065 0.7408 0.6527; 0.6419 0.0638 0.3472; 0.6715 0.3037 0.2671; 0.5181 0.8935 0.2641", "O": "0.8941 0.5279 0.7218; 0.0517 0.0092 0.7130; 0.7272 0.2356 0.6799; 0.2491 0.3360 0.6533; 0.9054 0.7364 0.6521; 0.4804 0.0377 0.6015; 0.9798 0.0453 0.6014; 0.6233 0.4288 0.5973; 0.1411 0.5260 0.5735; 0.8248 0.7604 0.5531; 0.3406 0.8588 0.5292; 0.9896 0.2419 0.5258; 0.4912 0.2515 0.5230; 0.5571 0.5529 0.4769; 0.0587 0.5625 0.4742; 0.7078 0.9454 0.4708; 0.2237 0.0440 0.4468; 0.9071 0.2783 0.4265; 0.4248 0.3757 0.4026; 0.0688 0.7590 0.3985; 0.5681 0.7668 0.3984; 0.1429 0.0679 0.3479; 0.7993 0.4684 0.3467; 0.3213 0.5690 0.3200; 0.9958 0.7951 0.2869; 0.1541 0.2765 0.2781", "Zr": "0.0805 0.2897 0.7119; 0.1809 0.7449 0.7094; 0.6181 0.5038 0.6677; 0.7031 0.9654 0.6589; 0.1780 0.7993 0.5935; 0.2610 0.2706 0.5835; 0.7101 0.0124 0.5398; 0.7927 0.4887 0.5346; 0.2556 0.3157 0.4653; 0.3385 0.7918 0.4602; 0.7875 0.5337 0.4165; 0.8706 0.0050 0.4064; 0.3453 0.8391 0.3411; 0.4303 0.3007 0.3322; 0.8674 0.0595 0.2905; 0.9676 0.5147 0.2881"}}, "run_times": ["a crystal's r²SCAN+rVV10 relaxation in VASP, with steps from PET-MAD (12 atoms): 274 s on 16 vCPUs (AMD EPYC).", "a search of the faces with the learned potential PET-MAD, 5 runs (48 to 54 atoms): 105 to 287 s each on 16 vCPUs (AMD EPYC, Intel Xeon).", "a film's r²SCAN+rVV10 relaxation in VASP, with steps from PET-MAD, 7 runs (48 to 54 atoms): 388 to 593 s each on 16 vCPUs (AMD EPYC, Intel Xeon).", "relaxations with the learned potential PET-MAD, 3 runs (48 to 54 atoms): 30 to 41 s each on 8 vCPUs (AMD EPYC).", "a film's single points in VASP, in r²SCAN+rVV10, r²SCAN, PBEsol and the LDA, with Bader's charges by critic2, 2 runs (48 to 54 atoms): 829 to 1,426 s each on 16 vCPUs (AMD EPYC).", "a film's one-shot HSE06 single point in VASP, after one in r²SCAN+rVV10, 2 runs (48 to 54 atoms): 578 to 785 s each on 16 vCPUs (Intel Xeon).", "a film's HSE06 single point in VASP, after one in r²SCAN+rVV10, 2 runs (48 to 54 atoms): 4,874 to 5,712 s each on 32 vCPUs (AMD EPYC, Intel Xeon).", "a crystal's single points in VASP, in r²SCAN+rVV10, r²SCAN, PBEsol and the LDA, with Bader's charges by critic2 (12 atoms): 163 s on 8 vCPUs (Intel Xeon).", "a crystal's one-shot HSE06 single point in VASP, after one in r²SCAN+rVV10, 2 runs (12 atoms): 160 to 197 s each on 8 vCPUs (AMD EPYC, Intel Xeon).", "a crystal's HSE06 single point in VASP, after one in r²SCAN+rVV10, 2 runs (12 atoms): 1,028 to 1,148 s each on 32 vCPUs (AMD EPYC).", "a crystal's single points in VASP, in r²SCAN+rVV10, r²SCAN, PBEsol and the LDA, with Bader's charges by critic2 (12 atoms): 179 s on 16 vCPUs (AMD EPYC).", "a molecule's r²SCAN+rVV10 relaxation in VASP, and its single points in the other functionals, 2 runs (3 to 4 atoms): 344 to 457 s each on 16 vCPUs (AMD EPYC, Intel Xeon)."]}